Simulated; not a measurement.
{"formula": "RbLiOsCl6", "space_group": "P312", "property": "electric field gradients and quadrupole couplings", "method": {"name": "r²SCAN+rVV10", "program": "dft", "known_error": "These runs use the DFT code's usual PAW data, as the ground state did."}, "notes": ["The gradients are for atoms at rest. Vzz is the tensor's principal value of largest size. A coupling is the size of eQVzz/h, for the isotope's tabulated quadrupole moment Q (Stone, IAEA, INDC(NDS)-0833, 2021).", "Spin–orbit coupling is left out, which can move the gradients at and beside Os. In our tests it moved some heavy elements' by next to nothing, and Bi's in Bi₂Se₃ by over half.", "We haven't compared a gradient at Os with measurement, so the known error doesn't cover it.", "The gradients are those of the magnetic state, whose order, uneven filling of the orbitals or slight distortion can give a site a gradient or an asymmetry that the structure's symmetry forbids. Where it makes a site's atoms differ, the largest is given. An NQR line leaves out the hyperfine field of that order, which would split it.", "The gradient at Os depends on how its open d shell is filled, which spin–orbit coupling, left out here, can change. In our tests on four salts of Fe with nearly degenerate d orbitals, the splittings were mostly 1.6 to 3 times too large.", "The remaining notes are on the crystal's structure and ground state.", "Without a U, the gap in r²SCAN+rVV10 of a compound with moments on an open d shell can be several times too narrow.", "The magnetic orders were compared without spin–orbit coupling, which is strong on Os, and can change which is lowest.", "r²SCAN+rVV10 can choose the wrong magnetic order, or give one to a crystal that really has none."], "caution": "The crystal's structure or ground state is in some doubt; see the notes after the results.", "structure": {"cell": {"a": 6.305, "c": 7.25}, "sites": [["Rb", "1a", 0, 0, 0], ["Li", "1d", "1/3", "2/3", 0.5], ["Os", "1f", "2/3", "1/3", 0.5], ["Cl", "6l", 0.3756, 0.0208, 0.6871]], "relaxed_in": "r²SCAN+rVV10", "starting_structure": "a calculated one from the Alexandria database"}, "values": {"sites": {"Rb": {"Vzz_1e21_V_per_m2": -3.52, "asymmetry": 0.0, "isotope": "87Rb", "quadrupole_coupling_size_MHz": 11.4, "highest_NQR_line_MHz": 5.68}, "Li": {"Vzz_1e21_V_per_m2": 0.017, "asymmetry": 0.0, "isotope": "7Li", "quadrupole_coupling_size_MHz": 0.017, "highest_NQR_line_MHz": 0.008}, "Os": {"Vzz_1e21_V_per_m2": -40.4, "asymmetry": 0.0, "Vzz_axis": "along c", "isotope": "189Os", "quadrupole_coupling_size_MHz": 839, "highest_NQR_line_MHz": 420}, "Cl": {"Vzz_1e21_V_per_m2": 17.8, "asymmetry": 0.22, "isotope": "35Cl", "quadrupole_coupling_size_MHz": 35.1, "highest_NQR_line_MHz": 17.7}}}, "ground_state": {"method": "r²SCAN+rVV10", "program": "dft", "energy_above_hull_meV_per_atom": 61, "magnetic_order": "ferromagnetic", "kind_of_order_is_decided_in_this_method": false}, "notes_on_the_results": {"notes": ["By Löwdin's projections in the DFT code, Os's d orbitals hold 6.34 electrons, and dxy + dx²−y² − (dxz + dyz)/2 − dz² is −0.59, with z along the axis of Vzz. These counts move charge from anions to cations, so they compare only between sites with like neighbours, and to about 0.03 electron. A positive imbalance makes Vzz more positive, but uneven p orbitals, which aren't counted, often outweigh it.", "The remaining notes are on the crystal's structure and ground state.", "The magnetic order is undecided, since the lowest states are too close to rank with confidence.", "By the formula's charges, its Os has four 5d electrons, and in an octahedron spin–orbit coupling usually leaves such an ion with no moment (J = 0). So the real crystal may well have no moments on Os, and no order of them. In our tests K₂OsBr₆ and Ba₂YIrO₆ kept their moments even with the coupling, though both are really non-magnetic (Warzanowski et al., doi:10.1103/PhysRevB.108.125120, 2023; and Hammerath et al., arXiv:1707.06027, 2017)."]}, "run_times": {"this_property": ["r²SCAN+rVV10 single point with electric field gradients (9 atoms, 192 k-points, spin-polarised): 46 s on 4 vCPUs (Intel Xeon).", "r²SCAN+rVV10 single point (9 atoms, 192 k-points, spin-polarised): 2.0 min on 4 vCPUs (Intel Xeon).", "Together these used 11 vCPU-minutes."]}}